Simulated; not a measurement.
{"formula": "SrPd2Sb2", "space_group": "I4/mmm", "property": "electric field gradients and quadrupole couplings", "method": {"name": "r²SCAN", "program": "our DFT code", "known_error": "In our tests on 74 crystals, 83 quadrupole couplings of various elements lay typically 10% from the measured ones, and within 25% four times in five, though small ones can be far off."}, "notes": ["The gradients are for atoms at rest. Vzz is the tensor's principal value of largest size. A coupling is the size of eQVzz/h, for the isotope's tabulated quadrupole moment Q (Stone, IAEA, INDC(NDS)-0833, 2021).", "Spin–orbit coupling is left out, which can move the gradients at and beside Sb. In our tests it moved some heavy elements' by next to nothing, and Bi's in Bi₂Se₃ by over half.", "The gradient at Pd is what is left of large parts that cancel. In our repeats of gradients over 0.3 × 10²¹ V/m² that passed our other checks, our DFT code's and VASP's sizes differed by over a quarter at 3 of 36 sites of Pd and 12 of 55 of Pt.", "The remaining notes are on the crystal's structure and ground state.", "A real form can lie above another if it is made at high pressure or temperature. DFT can also misrank two forms, as r²SCAN puts rutile above anatase, and hcp Co above bcc."], "caution": "Some of these results are doubtful; see the notes after them.", "structure": {"cell": {"a": 4.648, "c": 11.011}, "sites": [["Sr", "2a", 0, 0, 0], ["Pd", "4d", 0, 0.5, 0.25], ["Sb", "4e", 0, 0, 0.3687]], "relaxed_in": "r²SCAN", "starting_structure": "a calculated one from the Materials Project"}, "values": {"sites": {"Sr": {"Vzz_1e21_V_per_m2": -1.02, "asymmetry": 0.0, "isotope": "87Sr", "quadrupole_coupling_size_MHz": 7.52, "highest_NQR_line_MHz": 1.25}, "Pd": {"Vzz_1e21_V_per_m2": 0.84, "asymmetry": 0.0, "isotope": "105Pd", "quadrupole_coupling_size_MHz": 13.4, "highest_NQR_line_MHz": 4.03}, "Sb": {"Vzz_1e21_V_per_m2": 19.2, "asymmetry": 0.0, "Vzz_axis": "along c (towards a neighbouring Sb)", "isotope": "121Sb", "quadrupole_coupling_size_MHz": 253, "highest_NQR_line_MHz": 75.8}}}, "ground_state": {"method": "r²SCAN", "program": "our DFT code", "energy_above_hull_meV_per_atom": 12, "magnetic_order": "none"}, "notes_on_the_results": {"notes": ["By Löwdin's projections, Sb's p orbital along the axis of Vzz holds 1.00 electrons, and the two across it 1.25 each on average. These counts move charge from anions to cations, so they compare only between sites with like neighbours, and to about 0.03 electron. In our tests such counts followed large changes of a gradient, but not always those of about 10%.", "At Sr and Pd, a coarser mesh of k-points may change the gradient by up to a quarter, or by 0.04 × 10²¹ V/m² where it is small.", "The remaining notes are on the crystal's structure and ground state.", "The crystal lies 12 meV per atom above another structure of this formula, one from the Materials Project in space group P4/nmm."]}, "run_times": {"this_property": ["Our DFT code, r²SCAN single point with electric field gradients (5 atoms, 3,888 k-points): 7 s on 16 vCPUs (AMD EPYC).", "Our DFT code, r²SCAN single point with electric field gradients (5 atoms, 1,600 k-points): 10 s on 4 vCPUs (AMD EPYC).", "Our DFT code, r²SCAN single point (5 atoms, 864 k-points): 8 s on 4 vCPUs (AMD EPYC).", "Together these used 3.1 vCPU-minutes."]}}